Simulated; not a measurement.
{"formula": "Ga8As7P", "space_group": "F-43m", "property": "point defect", "of": {"defect": "interstitial P"}, "method": {"name": "HSE06 supercell at one k-point, with the atoms held where r²SCAN left them after a search in PBEsol, and corrected for its size", "program": "VASP 6.6.1, with our DFT code for the band gap and the permittivities, and pydefect 0.10.1 for the correction", "known_error": "This sort of defect wasn't checked systematically, but donors' levels deeper than 0.1 eV were 0.3 eV from measured ones on average, and anion vacancies' 0.5 eV."}, "notes": ["Each charge's spin was chosen in PBEsol, at a k-point that splits degenerate levels, so a higher one may be the true one. Only its likeliest places were calculated, so a lower one may have been missed. Only the nearest neighbours are listed, so longer bonds may be left out.", "The remaining notes are on the crystal's structure and ground state.", "The gap in r²SCAN is typically 20 to 30% too narrow, by our tests."], "structure": {"cell": {"a": 11.278}, "sites": [["Ga", "16e", 0.1251, 0.1251, 0.1251], ["Ga", "16e", 0.6227, 0.6227, 0.6227], ["As", "4a", 0, 0, 0], ["As", "24g", -0.0001, 0.25, 0.25], ["P", "4b", 0.5, 0.5, 0.5]], "relaxed_in": "r²SCAN", "starting_structure": "an ordered model of a disordered alloy, made by putting other elements into a structure from the Materials Project or the Crystallography Open Database and relaxing it with the learned potential PET-OMat"}, "values": {"host_band_gap_eV": 1.49, "stable_charges": [1, 0, -1], "transition_levels": [{"charges": "+1/0", "above_valence_band_eV": 0.2, "below_conduction_band_eV": 1.29}, {"charges": "0/-1", "above_valence_band_eV": 0.94, "below_conduction_band_eV": 0.55}]}, "ground_state": {"method": "r²SCAN", "program": "our DFT code", "energy_above_hull_meV_per_atom": 3, "magnetic_order": "none"}, "notes_on_the_results": {"notes": ["Charges from +1 to −3 were calculated, in a supercell of 64 atoms whose images lie 11.3 Å apart. There, at one mean-value k-point, away from Γ, VASP relaxed 17 defect structures with PBEsol, and then, with r²SCAN, the best at each charge that the defect held. A relaxation stops, often at its first step in the second functional, once it is predicted to gain under 4 meV more in the first or 8 meV in the second, and that gain is counted. One that runs out of steps may have up to 50 meV left. The size correction (after Kumagai and Oba) uses a static permittivity of 13.2.", "VASP then ran HSE06 on three of the defect's structures and on the perfect cell, with the atoms held. Those are the states that were stable in r²SCAN or might become so, and the hybrid hasn't tested any other charge. The valence-band top is the perfect cell's highest level, moved by r²SCAN's step from its k-point to the true top, and the gap of 1.5 eV is HSE06's by our DFT code.", "As the Fermi level rises through the gap, the defect's charge goes from +1 to 0, then −1. (+1/0) lies 0.20 eV above the valence-band top and 1.29 eV below the conduction-band bottom. (0/−1) lies 0.94 eV above the valence-band top and 0.55 eV below the conduction-band bottom.", "Counting from the valence-band top, the study from r²SCAN's energies, in the same gap, has (+1/0) at 0.08 eV; (0/−1) at 0.88 eV.", "At a charge of −1, it has 1 P at 2.19 Å and 2 Ga at 2.23 to 2.36 Å, and one P atom has moved 1.0 Å away from it. At a charge of 0, with one unpaired electron and 66% of the atoms' spin on two P, it has 1 P at 2.13 Å and 2 Ga at 2.27 to 2.52 Å, and one P atom has moved 1.0 Å away from it. At a charge of +1, it has 3 As at 2.38 to 2.47 Å and 3 Ga at 2.48 to 2.57 Å."]}, "run_times": {"this_property": ["Our DFT code, r²SCAN single point (16 atoms, 3×3×3 k-mesh): 8 s on 4 vCPUs (AMD EPYC).", "Our DFT code, HSE06 single point (16 atoms, 4×4×4 k-mesh): 50 s on 16 vCPUs (AMD EPYC).", "Our DFT code, r²SCAN single point with band energies (16 atoms, 4×4×4 k-mesh, bands at 4 k-points): 12 s on 4 vCPUs (AMD EPYC).", "Our DFT code, r²SCAN DFPT Γ-point phonons, permittivity and Born charges with their ground state (16 atoms, 4×4×4 k-mesh, 7×7×7 k-mesh for the density and further k-points of its own for the field's response): 97 s on 16 vCPUs (AMD EPYC).", "pydefect, finite-size charge corrections, 20 runs: 2 to 3 s each on 4 vCPUs, summing to 45 s.", "Its runs, timed or not, include those on the perfect crystal, and the semilocal search for the defect's structures."]}}